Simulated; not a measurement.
{"formula": "MgCoCr4O8", "space_group": "F-43m", "property": "band gap", "method": {"name": "HSE06, without phonons or spin–orbit coupling", "program": "dft", "known_error": "In our tests on 44 magnetic insulators of 3d metals, HSE06 missed the measured gap, mostly an edge of absorption, by 0.7 eV on average, and was usually too wide."}, "notes": ["Whether the gap is direct is judged in the zone of the magnetic cell, which is twice as large as the crystal's primitive cell and folds its bands.", "Excitations within a partly filled d shell can absorb light far below this gap.", "The remaining notes are on the crystal's structure and ground state.", "r²SCAN+U can choose the wrong magnetic order, or give one to a crystal that really has none."], "caution": "The crystal's structure or ground state is in some doubt; see the notes after the results.", "structure": {"cell": {"a": 8.347}, "sites": [["Mg", "4a", 0, 0, 0], ["Co", "4c", 0.25, 0.25, 0.25], ["Cr", "16e", 0.6254, 0.6254, 0.6254], ["O", "16e", 0.3866, 0.3866, 0.3866], ["O", "16e", 0.864, 0.864, 0.864]], "relaxed_in": "r²SCAN+U (U = 2.3 eV on Co and 1 eV on Cr)", "starting_structure": "a calculated one, made by putting other elements into a structure from the Materials Project or the Crystallography Open Database and relaxing it with the learned potential PET-OMat"}, "values": {"band_gap_eV": 4.4, "gap_type": "indirect", "least_direct_gap_eV": 4.47, "sizes_of_the_largest_moments_within_atomic_spheres_μB": {"Co": 2.51, "Cr": 2.47}}, "ground_state": {"method": "r²SCAN+U", "program": "dft", "energy_above_hull_meV_per_atom": 1, "band_gap_eV": 3.02, "magnetic_order": "antiferromagnetic"}, "notes_on_the_results": {"notes": ["The remaining notes are on the crystal's structure and ground state.", "In rougher runs, whose k-points may differ, another magnetic order lies only 0.5 meV per Co or Cr atom above the one that is given, and has a gap in r²SCAN+U that is about 0.3 eV narrower.", "In its magnetic order, a distortion strains the crystal by up to 0.5% and shifts atoms by up to 0.02 Å, which is averaged out in the structure that is given."]}, "run_times": {"this_property": ["HSE06 single point with band energies (28 atoms, 24 k-points, bands at 2 k-points, spin-polarised): 1.8 min on 16 vCPUs (AMD EPYC)."]}}